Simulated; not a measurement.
{"formula": "Ba3Sb2", "space_group": "R-3c", "property": "refractive index and optical absorption", "method": {"name": "r²SCAN+rVV10 by independent particles, moved to HSE06's gap, without excitons, local fields, phonons or spin–orbit coupling", "program": "dft", "known_error": "In our tests on 54 crystals with direct gaps over 1.2 eV, it missed the refractive index measured below the gap by 3% on average, while Abbe numbers were about a quarter too high, and absorption near the edge was often only half the measured."}, "notes": ["The onsets share the error of HSE06's gap. In our tests on 150 semiconductors to which it gave 1 to 4 eV, HSE06 missed the measured gap by 0.3 eV on average, and was up to about 1 eV too narrow in ionic ones.", "The remaining notes are on the crystal's structure and ground state.", "The gap in r²SCAN+rVV10 is typically 20 to 30% too narrow, by our tests."], "caution": "Some of these results are doubtful; see the notes after them.", "values": {"refractive_index_at_long_wavelengths": 2.67, "electronic_permittivity": 7.1, "refractive_index_at_589_nm": 3.93, "refractive_index_at_589_nm_by_polarisation": {"across c": 3.6, "along c": 4.57}, "birefringence_at_long_wavelengths": 0.098, "birefringence_at_589_nm": 0.967, "abbe_number": null, "onset_of_direct_absorption_at_1_per_μm_eV": 1.68, "onset_above_band_gap_eV": 0.16, "onset_of_direct_absorption_at_10_per_μm_eV": 2.02, "direct_absorption_at_589_nm_per_μm": 19, "efficiency_of_an_ideal_solar_cell_0.5_μm_thick_by_direct_absorption_percent": 25.5}, "structure": {"cell": {"a": 8.829, "c": 22.742}, "sites": [["Ba", "18e", 0.2907, 0, 0.25], ["Sb", "12c", 0, 0, 0.1434]], "relaxed_in": "r²SCAN+rVV10", "starting_structure": "a calculated one from the Alexandria database"}, "ground_state": {"method": "r²SCAN+rVV10", "program": "dft", "energy_above_hull_meV_per_atom": 109, "magnetic_order": "none"}, "notes_on_the_results": {"notes": ["Every transition is moved up by 0.28 eV, which makes the least direct gap 1.64 eV, as in HSE06. The band gap in HSE06 is 1.52 eV, and without phonons nothing is absorbed between the two.", "The transition across r²SCAN+rVV10's least direct gap, at Γ, is allowed: its Kane energy 2|p|²/m is 1.01 eV, as a mean over polarisations (1.5 across c and 0.00 along c). That is summed over the 2 transitions within about 0.03 eV of the lowest. Another strong transition lies only 0.04 eV higher, and isn't counted.", "The polarisations' onsets lie close together: their spread, from where one reaches 1 per μm to where all do, is 0.04 eV.", "Up to 9 eV, the mean ε₂, smoothed by 0.1 eV, has peaks of 9.3 at 2.6 eV and 7.6 at 4.8 eV.", "Light of 589 nm lies above the direct gap, so the index there is the real part of a complex one, which we haven't tested and which can change fast with the wavelength. The mean index doesn't rise from 656 nm to 486, where it is 3.50 and 3.16, so it has no Abbe number.", "Sunlight (AM1.5G) offers 28.2 mA/cm² above the band gap of 1.52 eV, of which a film 500 nm thick on a mirror, with no reflection at its front, absorbs 22.7 by direct transitions. With only the radiative loss of a perfect absorber with that gap, a film's efficiency would be 25.5%.", "Spin–orbit coupling, which is left out, narrows the least direct gap by 0.14 eV, and may move the onsets by as much.", "The remaining notes are on the crystal's structure and ground state.", "The crystal lies 109 meV per atom above another structure of this formula, one from our own calculations in space group Pnma."]}, "run_times": {"this_property": ["HSE06 single point with band energies (10 atoms, 3×3×3 k-mesh, bands at 6 k-points): 39 s on 16 vCPUs (Intel Xeon).", "r²SCAN+rVV10 single point with independent-particle optics (10 atoms, 50 k-points, 173 bands, k·p interpolation between the k-points): 1.8 min on 4 vCPUs (Intel Xeon).", "r²SCAN+rVV10 single point with independent-particle optics (10 atoms, 50 k-points, 1 k-point for the optics, 51 empty bands): 63 s on 4 vCPUs (Intel Xeon).", "Together these used 22 vCPU-minutes."]}}